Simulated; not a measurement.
{"formula": "Sr2InO3F", "space_group": "P4/nmm", "property": "refractive index and optical absorption", "method": {"name": "r²SCAN by independent particles, moved to HSE06's gap, without excitons, local fields, phonons or spin–orbit coupling", "program": "dft", "known_error": "In our tests on 54 crystals with direct gaps over 1.2 eV, it missed the refractive index measured below the gap by 3% on average, while Abbe numbers were about a quarter too high, and absorption near the edge was often only half the measured."}, "notes": ["The onsets share the error of HSE06's gap. In our tests on 31 oxides and halides of Zn, Cd, Ga, In, Ge, Sn or Sb, HSE06's gap was nearly always narrower than the measured one, by 0.55 eV on average.", "The remaining notes are on the crystal's structure and ground state.", "The gap in r²SCAN is typically 20 to 30% too narrow, by our tests."], "values": {"refractive_index_at_long_wavelengths": 1.78, "electronic_permittivity": 3.18, "refractive_index_at_589_nm": 1.81, "birefringence_at_long_wavelengths": 0.001, "birefringence_at_589_nm": 0.001, "abbe_number": 38, "onset_of_direct_absorption_at_1_per_μm_eV": 4.55, "onset_above_band_gap_eV": 0.99, "onset_of_direct_absorption_at_10_per_μm_eV": 5.29, "direct_absorption_at_589_nm_per_μm": 0, "efficiency_of_an_ideal_solar_cell_0.5_μm_thick_by_direct_absorption_percent": 0.0}, "structure": {"origin_choice": 2, "cell": {"a": 4.101, "c": 13.103}, "sites": [["Sr", "2c", 0.25, 0.25, 0.1023], ["Sr", "2c", 0.25, 0.25, 0.3793], ["In", "2c", 0.25, 0.25, 0.7628], ["O", "2c", 0.25, 0.25, 0.9227], ["O", "4f", 0.75, 0.25, 0.2647], ["F", "2c", 0.25, 0.25, 0.5653]], "relaxed_in": "r²SCAN", "starting_structure": "a calculated one from the Open Quantum Materials Database"}, "ground_state": {"method": "r²SCAN", "program": "dft", "energy_above_hull_meV_per_atom": 76, "magnetic_order": "none"}, "notes_on_the_results": {"notes": ["Every transition is moved up by 0.92 eV, which makes the least direct gap 4.52 eV, as in HSE06. The band gap in HSE06 is 3.57 eV, and without phonons nothing is absorbed between the two.", "The transition across r²SCAN's least direct gap, at Γ, is allowed: its Kane energy 2|p|²/m is 2.45 eV, as a mean over polarisations (3.7 across c and 0.00 along c). That is summed over the 2 transitions within about 0.03 eV of the lowest.", "Some polarisation reaches 1 per μm at 4.54 eV, and at 4.75 eV all of them do, a spread of 0.21 eV. By axis, it is first reached at 4.54 eV across c and 4.75 eV along c.", "Up to 12 eV, the mean ε₂, smoothed by 0.1 eV, has peaks of 4.0 at 8.1 eV and 3.2 at 10.5 eV."]}, "run_times": {"this_property": ["HSE06 single point with band energies (14 atoms, 50 k-points, bands at 2 k-points): 17 s on 16 vCPUs (AMD EPYC).", "r²SCAN single point with independent-particle optics (14 atoms, 100 k-points, 50-point k-mesh for the optics, 124 bands, k·p interpolation between the k-points): 44 s on 4 vCPUs (AMD EPYC).", "r²SCAN single point with independent-particle optics (14 atoms, 100 k-points, 1 k-point for the optics, 46 empty bands): 15 s on 4 vCPUs (AMD EPYC).", "Together these used 8.5 vCPU-minutes."]}}